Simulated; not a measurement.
{"formula": "La2O3", "space_group": "P-3m1", "property": "point defect", "of": {"defect": "Ta on La's site"}, "method": {"name": "r²SCAN supercell at one k-point, searched from several starting structures in PBEsol, relaxed in VASP, given its energies by single points in our DFT code, corrected for its size, and set against HSE06's band edges, with VASP's changes of energy in a larger supercell of 120 atoms", "program": "VASP 6.6.1 for the supercells' structures, with our DFT code for their energies, our DFT code for the band edges and the permittivity, and pydefect 0.10.1 for the correction", "known_error": "Twenty-nine levels of Ti to Cu, nearly all in tetrahedral semiconductors, were 0.2 eV from measured ones on average, but both in gaps of over 3.5 eV were 0.8 too high; formation energies were 0.5 eV off for Schottky and Frenkel pairs, nearly all in halides, and a like calculation of neutral oxygen vacancies was 0.8 eV off; those tests had no larger supercell and no 4d or 5d guest. All those tests but the oxygen vacancies' had VASP's energies for the supercells, and not our DFT code's. The cells weren't relaxed again in our DFT code, which would usually change the energies only slightly. A capture's relaxation and emission peak are more sensitive to that."}, "notes": ["Charges from +2 to −4 were calculated, in a supercell of 60 atoms whose images lie 10.0 Å apart. There, at one mean-value k-point, away from Γ, VASP relaxed 35 defect structures with PBEsol, and then, with r²SCAN, the best at each charge that the defect held. A relaxation stops, often at its first step in the second functional, once it is predicted to gain under 4 meV more in the first or 8 meV in the second, and that gain is counted. One that runs out of steps may have up to 50 meV left. The size correction (after Kumagai and Oba) uses a static permittivity of 26 to 27 by axis.", "Spin–orbit coupling is left out, though it is strong in the 5d shell of Ta, so any level or spin that involves that shell is less sure.", "The remaining notes are on the crystal's structure and ground state.", "The gap in r²SCAN is typically 20 to 30% too narrow, by our tests."], "caution": "Some of these results are doubtful; see the notes after them.", "values": {"host_band_gap_eV": 5.29, "stable_charges": [2, 1, 0, -2, -3, -4], "further_charges_may_be_stable": true, "transition_levels": [{"charges": "+2/+1", "above_valence_band_eV": 4.26, "below_conduction_band_eV": 1.02}, {"charges": "+1/0", "above_valence_band_eV": 4.36, "below_conduction_band_eV": 0.93}, {"charges": "0/-2", "above_valence_band_eV": 4.6, "below_conduction_band_eV": 0.69}, {"charges": "-2/-3", "above_valence_band_eV": 4.73, "below_conduction_band_eV": 0.56}, {"charges": "-3/-4", "above_valence_band_eV": 4.79, "below_conduction_band_eV": 0.5}], "formation_energy_with_fermi_level_at_valence_band_top_eV": {"+2": -5.9, "+1": -1.63, "0": 2.73, "-1": 7.39, "-2": 11.93, "-3": 16.66, "-4": 21.45}, "formation_energy_with_fermi_level_in_mid_gap_eV": -0.61, "growth_for_these_energies": {"favours_the_defect": "most", "chemical_potentials_from_elements_at_0_K_eV": {"Ta": 0.0, "La": -1.71}, "in_equilibrium_with": ["elemental Ta", "solid La₃TaO₇ from the Materials Project"]}, "unpaired_electrons": {"+2": 0, "+1": 1, "0": 0, "-2": null, "-3": 1, "-4": 0}, "capture_of_a_carrier": {"charge_before": 1, "captures": "hole", "zero_phonon_line_eV": 4.26, "relaxation_energy_eV": 1.37, "mean_phonon_energy_meV": 52, "huang_rhys_factor": null, "classical_barrier_to_nonradiative_capture_eV": 1.54, "emission_peak_if_radiative_eV": 2.9, "emission_width_at_300_K_eV": 0.72}}, "structure": {"cell": {"a": 3.935, "c": 6.126}, "sites": [["La", "2d", "1/3", "2/3", 0.2461], ["O", "1a", 0, 0, 0], ["O", "2d", "1/3", "2/3", 0.6461]], "relaxed_in": "r²SCAN", "starting_structure": "a calculated one from the Materials Project"}, "ground_state": {"method": "r²SCAN", "program": "our DFT code", "energy_above_hull_meV_per_atom": 0, "magnetic_order": "none"}, "notes_on_the_results": {"notes": ["Aligned by the mean electrostatic potential, HSE06's valence-band top lies 0.69 eV below r²SCAN's, and its conduction-band bottom 0.36 eV above r²SCAN's, whose gap is 4.24 eV with the supercell's settings. Unless it is said below, a deep level stays put while those edges move, so its depth changes by that edge's shift.", "The formation energies and levels are from single points in our DFT code with r²SCAN, at the same k-point, on the structures that VASP relaxed: the perfect cell's and the defect's at charges of +2, +1, 0, −1, −2, −3 and −4. The elements' energies are our DFT code's too, as the chemical potentials are. The structures, the spins, the orbitals that decide which states count, the changes in the larger supercell and the relaxation that follows a capture are VASP's. So are r²SCAN's own gap and band edges above, and the energy by which the perfect crystal traps a carrier, which therefore compares only roughly with the energies here.", "With r²SCAN, VASP also relaxed the states that are stable or nearly so in a larger supercell, of 120 atoms whose images lie 13.6 Å apart, and corrected them likewise. That changed their energies by −0.04 eV at +2, −0.06 eV at +1, +0.06 eV at 0, +0.07 eV at −1, +0.11 eV at −2, +0.17 eV at −3 and +0.21 eV at −4. The results include those changes, while the structures, the relaxation that follows a capture and any other state's energy are the first cell's. Counting from the valence-band top, the first cell alone gave (+2/0) at 4.26 eV; (0/−2) at 4.58 eV; (−2/−3) at 4.67 eV; (−3/−4) at 4.75 eV. A still larger cell might move (+1/0) by up to as much again, either way.", "The level (0/−2) takes more than one electron at once, but there the charge −1 lies 0.07 eV higher, so near that a negative U isn't shown.", "At a charge of +2, it has 6 O at 2.03 to 2.05 Å, where La had 7 O at 2.37 to 2.73 Å (of which 1 O is now 3.79 Å away), and one O atom has moved 1.1 Å away from the defect's site. At a charge of +1, with one unpaired electron and 70% of the atoms' spin on one Ta, it has 5 O at 1.96 to 2.13 Å, where La had 7 O at 2.37 to 2.73 Å (of which 2 O are now 3.36 to 3.43 Å away), and lies 0.5 Å off the site. At a charge of 0, it has 4 O at 1.94 to 2.01 Å, where La had 7 O at 2.37 to 2.73 Å (of which 3 O are now 3.29 to 3.68 Å away), and lies 0.8 Å off the site. At a charge of −2, with two unpaired electrons and 39% of the atoms' spin on one Ta, it has 3 O at 1.95 Å, where La had 7 O at 2.37 to 2.73 Å (of which 4 O are now 3.33 to 3.41 Å away), and lies 0.5 Å off the site, and one O atom has moved 1.4 Å away from the defect's site. At a charge of −3, with one unpaired electron and 45% of the atoms' spin on one Ta, it has 3 O at 1.97 Å, where La had 7 O at 2.37 to 2.73 Å (of which 4 O are now 3.26 to 3.47 Å away), and lies 0.5 Å off the site, and one O atom has moved 1.4 Å away from the defect's site.", "At a charge of +1 the defect can capture a hole from the valence-band top, which frees 4.26 eV. The atoms then move, by 13.5 amu^½ Å in mass-weighted distance, and give 1.37 eV to phonons, so the emission peaks at 2.90 eV. Of that relaxation, 0.39 eV is the correction for the cell's size, mostly for the ions' polarisation beyond it. The motion and its forces are only those within the cell. By the forces that set off that motion, the phonons' mean energy is 52 meV, and so the Huang–Rhys factor is 26. That makes the band 0.63 eV wide at half its height in the cold, and 0.72 eV at 300 K. The two states' parabolas cross 1.5 eV up, which is the classical barrier to capture without light. Any error in HSE06's gap passes into these energies. Stiff modes rule the phonons' mean energy, and far softer ones the atoms' motion, so that Huang–Rhys factor can't be trusted. This isn't the light of a transition within Ta's own d or f shells, which wasn't calculated. The hole is taken from its band's edge, though by this method it first traps itself in this crystal, by 0.50 eV, which would lower the zero-phonon line by as much. In our tests in GaN, this method's emission peaks were 0.15 to 0.9 eV too low.", "Where Ta has a partly filled d or f shell, its levels are less sure, since r²SCAN misplaces such a shell. The spin isn't settled, since in the first supercell, with no unpaired electrons the charge of −2 lies only about 0.09 eV higher than with two. Much of the conduction-band bottom lies on La, whose 4f levels r²SCAN misplaces, so the defect's levels are less sure than usual.", "O₂ is taken as no richer than at 1000 K and 1 bar, and all else is at 0 K. With the Fermi level less than 2.95 eV above the valence-band top its energy is below zero, so it would form until it had pushed the Fermi level back.", "The charges +1 and −3 are stable by 0.05 eV at most, which is within this method's error, so they may not all be stable. Its structure at a charge of −4 isn't described here, and may differ by bonds that are broken or made. Each charge's spin was chosen at a k-point that splits degenerate levels, and in PBEsol unless another came close there, so a higher one may be the true one. Only the nearest neighbours are listed, so longer bonds may be left out. HSE06 often makes so wide a gap too narrow, by a few tenths of an eV or, in the widest, by over 2 eV, so levels may lie further from one edge or both than is given, and one just inside the true gap may be missed. The edges' error also passes into the formation energies of charged states, and of those with a shallow or localised carrier.", "The functionals r²SCAN and HSE06 agree that this defect can turn positive (a donor level) or negative (an acceptor level), but not on its charges: in r²SCAN it is stable at a charge of +2, +1, 0, −2, −3 and −4; in HSE06 at +2, 0, −2, −3 and −4. A level counts here however deep it is, and needn't dope the crystal. Further charges may be stable in each. Of the levels that can be compared, (0/−2) differs most: r²SCAN and HSE06 put it 87% and 89% of the way up their gaps, and differ by 2% of the gap. These results aren't independent: the hybrid starts from r²SCAN's structures and spins and tries no other charge, and r²SCAN takes HSE06's band edges. The defect wasn't calculated in DD-RSH-CAM. The programs differ too, since r²SCAN's energies are our DFT code's and a hybrid's are VASP's, which can account for part of any disagreement. In r²SCAN, the two programs put this defect's levels up to 0.04 eV apart, or 0.8% of the gap."]}, "run_times": {"this_property": ["Our DFT code, r²SCAN single point, 9 runs: from 5 s (5 atoms, 144 k-points) to 97 s (60 atoms, 1 k-point, spin-polarised, charged cell) on 4 vCPUs, summing to 8.6 min.", "Our DFT code, HSE06 single point with band energies (5 atoms, 75 k-points, bands at 7 k-points): 27 s on 16 vCPUs (AMD EPYC).", "Our DFT code, r²SCAN single point with band energies (5 atoms, 288 k-points, bands at 4 k-points): 5 s on 4 vCPUs (AMD EPYC).", "Our DFT code, r²SCAN DFPT Γ-point phonons, permittivity and Born charges with their ground state (5 atoms, 144 k-points, further k-points of its own for the field's response): 17 s on 4 vCPUs (AMD EPYC).", "pydefect, finite-size charge corrections, 45 runs: 2 to 4 s each on 4 vCPUs, summing to 2.0 min.", "Its runs, timed or not, include those on the perfect crystal, and any on an element, but not those behind its hull of competing phases."]}}